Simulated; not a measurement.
{"formula": "GaS", "space_group": "P6_3/mmc", "property": "point defect", "of": {"defect": "P on S's site"}, "method": {"name": "HSE06 supercell at one k-point, with the atoms held where r²SCAN+rVV10 left them after a search in PBEsol, and corrected for its size", "program": "VASP 6.6.1, with our DFT code for the band gap and the permittivities, and pydefect 0.10.1 for the correction", "known_error": "Only two deep acceptors' levels were checked, which were 0.06 and 0.13 eV deeper than measured."}, "notes": ["Charges from +1 to −1 were calculated, in a supercell of 56 atoms whose images lie 9.5 Å apart. There, at one mean-value k-point, away from Γ, VASP relaxed seven defect structures with PBEsol, and then, with r²SCAN+rVV10, the best at each charge that the defect held. A relaxation stops, often at its first step in the second functional, once it is predicted to gain under 4 meV more in the first or 8 meV in the second, and that gain is counted. One that runs out of steps may have up to 50 meV left. The size correction (after Kumagai and Oba) uses a static permittivity of 5.4 to 9.5 by axis.", "Only the nearest neighbours are listed, so longer bonds may be left out.", "The remaining notes are on the crystal's structure and ground state.", "The gap in r²SCAN+rVV10 is typically 20 to 30% too narrow, by our tests."], "structure": {"cell": {"a": 3.581, "c": 15.507}, "sites": [["Ga", "4e", 0, 0, 0.1714], ["S", "4f", "1/3", "2/3", 0.1024]], "relaxed_in": "r²SCAN+rVV10", "starting_structure": "a calculated one from the Materials Project"}, "values": {"host_band_gap_eV": 2.4, "stable_charges": [0, -1], "transition_levels": [{"charges": "0/-1", "above_valence_band_eV": 0.55, "below_conduction_band_eV": 1.86}]}, "ground_state": {"method": "r²SCAN+rVV10", "program": "our DFT code", "energy_above_hull_meV_per_atom": 0, "magnetic_order": "none"}, "notes_on_the_results": {"notes": ["VASP then ran HSE06 on two of the defect's structures and on the perfect cell, with the atoms held. Those are the states that were stable in r²SCAN or might become so, and the hybrid hasn't tested any other charge. The valence-band top is the perfect cell's highest level, moved by r²SCAN's step from its k-point to the true top, and the gap of 2.4 eV is HSE06's by our DFT code.", "As the Fermi level rises through the gap, the defect's charge goes from 0 to −1. (0/−1) lies 0.55 eV above the valence-band top and 1.86 eV below the conduction-band bottom. No positive state was found to be stable in the gap.", "Counting from the valence-band top, the study from r²SCAN+rVV10's energies, in the same gap, has (0/−1) at 0.53 eV.", "At a charge of −1, it has 3 Ga at 2.31 Å, where S had 3 Ga at 2.33 Å. At a charge of 0, with one unpaired electron and 46% of the atoms' spin on one P, it has 3 Ga at 2.30 Å, where S had 3 Ga at 2.33 Å."]}, "run_times": {"this_property": ["Our DFT code, r²SCAN single point, 2 runs (8 atoms): 4 s (98 k-points) and 6 s (363 k-points) on 4 vCPUs (Intel Xeon 6975P-C).", "Our DFT code, r²SCAN single point with band energies, 5 runs (8 atoms): from 4 s (98 k-points, bands at 17 k-points) to 8 s (98 k-points, bands at 15 k-points) on 4 vCPUs, summing to 27 s.", "Our DFT code, HSE06 single point with band energies, 2 runs (8 atoms, 98 k-points): 15 s (bands at 1 k-point) and 34 s (bands at 2 k-points) on 16 vCPUs.", "Our DFT code, r²SCAN DFPT Γ-point phonons, permittivity and Born charges with their ground state (8 atoms, 128 k-points, 128-point k-mesh for the density and further k-points of its own for the field's response): 15 s on 16 vCPUs (AMD EPYC).", "pydefect, finite-size charge corrections, 7 runs: 2 s each on 4 vCPUs, summing to 14 s.", "Its runs, timed or not, include those on the perfect crystal, and the semilocal search for the defect's structures."]}}